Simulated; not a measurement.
{"formula": "KCr5O8", "space_group": "C2/m", "property": "magnetocrystalline anisotropy and orbital moments", "method": {"name": "r²SCAN with spin–orbit coupling, in the projected form, by second variation, without the spins' canting", "program": "dft", "known_error": "On insulators with first-row d³ or high-spin d⁵ ions in our tests, it missed the measured anisotropy by up to 0.35 meV per magnetic atom. On eight of those in the DFT code, second variation missed by up to 0.13 meV, which was half of that crystal's measured value, and gave the wrong sign for one with a tiny anisotropy. r²SCAN has no unique form for spins that can tilt. On 60 random magnets with small cells, in the DFT code but with older PAW data and coarser k-meshes, the spin–orbit part in its multicollinear form, which we trust less, differed from the projected form's by a median of 21%, and had the other sign for 6."}, "notes": ["The anisotropy is for 0 K, and includes the dipolar energy. We haven't tested the orbital moments against measurements.", "The remaining notes are on the crystal's structure and ground state.", "In our tests on oxides, the gap in r²SCAN with a U missed measured ones by 0.5 eV on average, and was about as often too wide as too narrow.", "r²SCAN+U can choose the wrong magnetic order, or give one to a crystal that really has none."], "caution": "Some of these results are doubtful; see the notes after them.", "structure": {"cell": {"a": 14.878, "b": 2.962, "c": 7.322, "beta": 106.11}, "sites": [["K", "2a", 0, 0, 0], ["Cr", "2d", 0, 0.5, 0.5], ["Cr", "4i", 0.1585, 0, 0.4611], ["Cr", "4i", 0.2039, 0, 0.8343], ["O", "4i", 0.079, 0, 0.6354], ["O", "4i", 0.2665, 0, 0.3496], ["O", "4i", 0.3262, 0, 0.0234], ["O", "4i", 0.4147, 0, 0.6701]], "relaxed_in": "r²SCAN+U (U = 1 eV on Cr)", "starting_structure": "a calculated one from the Open Quantum Materials Database"}, "values": {"anisotropy_constant_MJ_per_m3": 0.017, "anisotropy_energy_meV_per_magnetic_atom": 0.0034, "easy_axis": "b", "hard_axis": "[0.36 0 1]", "direction_is_clear_of_the_known_error": false, "orbital_moments_μB": {"spins along b": {"Cr1": -0.021, "Cr2": -0.02, "Cr3": -0.02, "O4": 0.0}, "spins along [−0.86 0 1]": {"Cr1": -0.022, "Cr2": -0.021, "Cr3": -0.023, "O4": 0.002}}}, "ground_state": {"method": "r²SCAN+U", "program": "dft", "energy_above_hull_meV_per_atom": 20, "magnetic_order": "antiferromagnetic"}, "notes_on_the_results": {"notes": ["In the calculated order, spins are opposed in all of the Cr2–Cr3 pairs at 2.63 Å and in all of the Cr3–Cr3 pairs at 2.85 Å. An element's sites are numbered as they come in the structure. The real crystal's pattern can be another.", "Spin–orbit coupling is added to the collinear state by second variation. In r²SCAN the spin moments within atomic spheres are Cr1 ±2.38, Cr2 ±2.30, Cr3 ±2.34 μB. This calculation leaves out the U, so its moments and gap differ from the ground state's. Without spin–orbit coupling, and on a rough k-mesh, the gap is about 2.4 eV.", "The easiest direction comes out as b. Spins along [−0.86 0 1] cost 0.0034 meV per magnetic atom more, and along [0.36 0 1], the hardest, 0.0140. The barrier between the first two is K = 0.0174 MJ/m³. K is less than semilocal functionals usually miss by in an insulator, so which direction is easier isn't settled.", "In meV per magnetic atom, the energy along [−0.86 0 1] less that along b is made of −0.049 from spin–orbit coupling in second variation and +0.052 from the dipolar fields between the atoms (without a sample's shape). Half the change in each element's spin–orbit energy is K +0.000, Cr −0.047, O −0.002. That splits what two elements cause together equally between them, and would add up to the first part if second order were exact.", "Orbital moments are means over a site's atoms, projected on orthogonalised (Löwdin) atomic orbitals, in second variation, and positive where parallel to the atom's spin.", "The dipolar part is summed over the spin density of the run without spin–orbit coupling. It leaves out each atom's field on itself, taking an atom to be all the points that lie nearest to it. With touching spheres as the atoms, it would be +0.049 meV per magnetic atom, in place of +0.052.", "In its projected form, r²SCAN sees the spin density only along the direction that is being tested, so a tilt of the spins away from that direction has no exchange field. Symmetry lets the spins cant when they lie along some of these directions. The projected form leaves out the energy of that canting, which can exceed the whole anisotropy, and reverse its sign. Second variation in the multicollinear form, which includes canting but can also give an ion a false anisotropy, above all one of spin ½, would make the whole energy along [−0.86 0 1] less that along b +0.0032 meV per magnetic atom, in place of +0.0034.", "The finest k-mesh has 288 points, with a smearing of 0.05 eV. The directions are compared by their free energies at that smearing. The PAW data and the cutoff, of 594 eV, are the defaults of the DFT code."]}, "run_times": {"this_property": ["r²SCAN single point (28 atoms, 36 k-points, spin-polarised): 67 s on 4 vCPUs (Intel Xeon).", "NumPy and SciPy, dipolar sum over the spin density: 39 s on 4 vCPUs (Intel Xeon).", "r²SCAN single point with force-theorem magnetic anisotropy, continued from the converged state, 2 runs (28 atoms, 36 k-points, 288-point k-mesh for the non-self-consistent bands, spin-polarised): 15 to 18 min each on 4 vCPUs (Intel Xeon).", "Together these used 2.3 vCPU-hours."]}}